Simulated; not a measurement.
{"formula": "Mg6GeO8", "space_group": "Fm-3m", "property": "point defect", "of": {"defect": "Yb on Mg's site"}, "method": {"name": "r²SCAN supercell at one k-point, searched from several starting structures in PBEsol, corrected for its size, and set against HSE06's band edges", "program": "VASP 6.6.1, with our DFT code for the band edges and the permittivity, and pydefect 0.10.1 for the correction", "known_error": "Levels of a 4f shell weren't checked against measurement, but in r²SCAN Eu's lay 1.1 and 2.9 eV nearer the valence band, in two crystals, than an empirical model of spectra puts them; formation energies were 0.5 eV off for Schottky and Frenkel pairs, nearly all in halides, and a like calculation of neutral oxygen vacancies was 0.8 eV off."}, "notes": ["Charges from +2 to −2 were calculated, in a supercell of 90 atoms whose images lie 10.3 Å apart. There, at one mean-value k-point, away from Γ, VASP relaxed ten defect structures with PBEsol, and then, with r²SCAN, the best at each charge that the defect held. A relaxation stops, often at its first step in the second functional, once it is predicted to gain under 4 meV more in the first or 8 meV in the second, and that gain is counted. One that runs out of steps may have up to 50 meV left. The size correction (after Kumagai and Oba) uses a static permittivity of 8.7.", "An electron that might trap itself beside it wasn't sought. Only the nearest neighbours are listed, so longer bonds may be left out.", "The remaining notes are on the crystal's structure and ground state.", "The gap in r²SCAN is typically 20 to 30% too narrow, by our tests."], "caution": "Some of these results are doubtful; see the notes after them.", "values": {"stable_charges": null, "transition_levels": null, "formation_energy_with_fermi_level_at_valence_band_top_eV": null, "formation_energy_with_fermi_level_in_mid_gap_eV": null}, "structure": {"cell": {"a": 8.386}, "sites": [["Mg", "24d", 0, 0.25, 0.25], ["Ge", "4a", 0, 0, 0], ["O", "8c", 0.25, 0.25, 0.25], ["O", "24e", 0.2274, 0, 0]], "relaxed_in": "r²SCAN", "starting_structure": "a calculated one from the Alexandria database"}, "ground_state": {"method": "r²SCAN", "program": "our DFT code", "energy_above_hull_meV_per_atom": 11, "magnetic_order": "none"}, "notes_on_the_results": {"notes": ["The band edges are HSE06's, by our DFT code, 6.2 eV apart. Aligned by the mean electrostatic potential, HSE06's valence-band top lies 0.83 eV below r²SCAN's, and its conduction-band bottom 0.21 eV above r²SCAN's, whose gap is 5.15 eV with the supercell's settings. Unless it is said below, a deep level stays put while those edges move, so its depth changes by that edge's shift.", "The defect's levels aren't settled, since at a charge of +2, 0 and −2 a run didn't finish or didn't settle.", "The study goes on without counting those runs of the defect, so none of the numbers below is settled. That leaves no calculated state at a charge of +2 and 0, though one there may be stable. It may lie far lower, so any formation energy below may be far too high, and any charge beyond those that were calculated is a guess. As the Fermi level rises through the gap, the defect's charge goes from 0 to −1. (0/−1) isn't settled: at a charge of 0, a state that holds its hole may be missing. It isn't known whether the defect can turn positive.", "At a charge of −1, with one unpaired electron and 51% of the atoms' spin on one Yb, it has 6 O at 2.17 to 2.33 Å, where Mg had 6 O at 2.10 Å.", "Formation energy, not settled: 5.84 eV with the Fermi level in mid-gap (8.68 eV or less at the valence-band top and 2.75 eV at the conduction-band bottom), under the conditions of growth that favour the defect most, with chemical potentials, counted from the elements at 0 K, of −4.11 eV for Yb and −2.90 eV for Mg, in equilibrium with elemental Ge, solid MgO from the Materials Project and solid Yb₂O₃ from the Materials Project. These energies put the crystal 11 meV per atom above its competing phases of other formulas, which is within the functional's error, so it is taken as level with them, which narrows the chemical potentials' range or fixes them.", "At a charge of +2, 0 and −2 at least one starting structure didn't settle, or rearranged the whole cell, and is left out. Where Yb has a partly filled d or f shell, its levels are less sure, since r²SCAN misplaces such a shell. Spin–orbit coupling is left out, though it is strong in the f shell of Yb."]}, "run_times": {"this_property": ["Our DFT code, r²SCAN single point (15 atoms, 4×4×4 k-mesh): 4 s on 4 vCPUs (AMD EPYC).", "Our DFT code, HSE06 single point with band energies (15 atoms, 4×4×4 k-mesh, bands at 1 k-point): 19 s on 16 vCPUs (AMD EPYC).", "Our DFT code, r²SCAN single point with band energies (15 atoms, 5×5×5 k-mesh, bands at 4 k-points): 4 s on 4 vCPUs (AMD EPYC).", "Our DFT code, r²SCAN DFPT Γ-point phonons, permittivity and Born charges with their ground state (15 atoms, 4×4×4 k-mesh, further k-points of its own for the field's response): 16 s on 16 vCPUs (AMD EPYC).", "pydefect, finite-size charge corrections, 7 runs: 2 to 3 s each on 4 vCPUs (AMD EPYC), summing to 20 s.", "Its runs, timed or not, include those on the perfect crystal, and any on an element, but not those behind its hull of competing phases."]}}